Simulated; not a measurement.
{"formula": "Rb3NaTiO4", "space_group": "P2_1/c", "property": "effective masses", "method": {"name": "r²SCAN without spin–orbit coupling or phonons, as the bare bands' conductivity masses, averaged over each edge's carriers at 300 K", "program": "The DFT code and BoltzTraP2 26.3.1", "known_error": "We have no test on bands as narrow as its holes', whose masses depend strongly on the functional, and whose real carriers often hop as small polarons, while in our tests the electrons' masses of 12 semiconductors were 8% off HSE06's."}, "notes": ["A carrier's mass is the harmonic mean over directions.", "The distance to the next band is the least at one k-point, among the states within 0.1 eV of the edge.", "A density-of-states mass gives the effective density of states at 300 K, and can lie under the conductivity mass where a band isn't parabolic.", "Values are capped at 50 mₑ. A heavier mass is only rough, and the interpolation's noise can make it far too light.", "Coordinates of k are in the reciprocal axes of the conventional cell.", "The remaining notes are on the crystal's structure and ground state.", "In a wide-gap oxide of Ti, V, Nb, Ta, Mo or W, the gap in r²SCAN is typically 0 to 15% below the measured edge of absorption, by our tests."], "values": {"electron_mass_mₑ": 0.58, "electron_masses_by_direction_mₑ": {"at 17° from the normal to the ab plane": 0.55, "along b": 0.56, "at 17° from a": 0.62}, "electron_density_of_states_mass_mₑ": 0.57, "effective_density_of_conduction_states_at_300_K_per_cm3": 1.1e+19, "conduction_bottom_at": "Γ", "distance_to_the_next_conduction_band_eV": 0.8, "hole_mass_mₑ": 27, "hole_masses_by_direction_mₑ": {"along b": 18, "at 11° from c": 26, "at 11° from the normal to the bc plane": "over 50"}, "hole_density_of_states_mass_mₑ": 23, "effective_density_of_valence_states_at_300_K_per_cm3": 2.7e+21, "valence_top_at": "zone-boundary point k = (0.5, 0, 0)", "distance_to_the_next_valence_band_eV": 0.0}, "structure": {"cell": {"a": 10.734, "b": 6.391, "c": 10.872, "beta": 112.67}, "sites": [["Rb", "4e", 0.0359, 0.1552, 0.168], ["Rb", "4e", 0.3187, 0.6227, 0.8921], ["Rb", "4e", 0.4587, 0.1188, 0.8121], ["Na", "4e", 0.1273, 0.6114, 0.1079], ["Ti", "4e", 0.241, 0.137, 0.9846], ["O", "4e", 0.1117, 0.1596, 0.4601], ["O", "4e", 0.2088, 0.0232, 0.8212], ["O", "4e", 0.2326, 0.5732, 0.5968], ["O", "4e", 0.4098, 0.249, 0.546]], "relaxed_in": "r²SCAN", "starting_structure": "a calculated one from the Materials Project"}, "ground_state": {"method": "r²SCAN", "program": "dft", "energy_above_hull_meV_per_atom": 0, "magnetic_order": "none"}, "notes_on_the_results": {"notes": ["Holes, whose edge lies at the zone-boundary point k = (0.5, 0, 0): 18.4 mₑ along b, 26.3 at 11° from c and 54 at 11° from the normal to the bc plane, with a harmonic mean of 27.1. Their density-of-states mass, with all bands and valleys, is 22.8 mₑ. At the edge's own wavevector, the next band lies 0.03 eV lower. Among the states within 0.1 eV of the edge, that vertical distance falls to zero."]}, "run_times": {"this_property": ["r²SCAN single point with band energies, 5 runs (36 atoms, 18 k-points): from 16 s (bands at 28 k-points) to 1.8 min (bands at 320 k-points) on 16 vCPUs (AMD EPYC), summing to 4.8 min.", "BoltzTraP2, band interpolation and Boltzmann transport (36 atoms, 13 bands, 282 irreducible k-points): 5 s on 4 vCPUs (AMD EPYC).", "Together these used 77 vCPU-minutes."]}}